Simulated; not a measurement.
{"formula": "Zr2Co2In", "space_group": "P4/mbm", "property": "dilute substitutional solute", "of": {"solute": "Sr"}, "method": {"name": "r²SCAN supercell, relaxed in a fixed cell and corrected for its strain", "program": "dft", "known_error": "In pure non-magnetic metals, plain r²SCAN missed 22 measured heats of solution by 0.13 eV on average and up to 0.5, 32 changes of volume by 0.6 Å³ and up to 3.8, with transition metals' the worst, and 18 bindings with a vacancy by 0.07 eV and up to 0.2, and all three heats at saturation were 0.3 to 0.7 eV too high; no compound was checked; no magnet was checked in this functional."}, "notes": ["One atom of Sr took the place of one of Zr or In or Co in an antiferromagnetic supercell of 60 atoms that repeats every 10.2 Å, and the atoms were relaxed in the fixed cell. Each of three unlike sites was calculated.", "The remaining notes are on the crystal's structure and ground state.", "r²SCAN puts the magnetic metals Cr, Fe and Co too low in energy beside many of their compounds, so one that has been made can seem unstable, most of all where that element is among its competing phases.", "r²SCAN can give a metal moments that are too large, or that the real one lacks, and can choose the wrong order."], "values": {"replaces": "Zr", "heat_of_solution_from_its_element_eV": 2.2, "chemical_potential_of_the_replaced_atom_for_that_heat_from_its_element_eV": -0.52, "heat_of_solution_at_saturation_eV": 3.13, "change_of_volume_Å3_per_solute_atom": 12.2}, "structure": {"cell": {"a": 7.23, "c": 3.336}, "sites": [["Zr", "4g", 0.1738, 0.6738, 0], ["Co", "4h", 0.3826, 0.8826, 0.5], ["In", "2b", 0, 0, 0.5]], "relaxed_in": "r²SCAN", "starting_structure": "a calculated one from the Materials Project"}, "ground_state": {"method": "r²SCAN", "program": "dft", "energy_above_hull_meV_per_atom": 1, "magnetic_order": "antiferromagnetic"}, "notes_on_the_results": {"notes": ["Its heat of solution on Zr is 2.20 eV, counted from fcc Sr (space group Fm-3m, ferromagnetic in r²SCAN, unlike the real metal; the moments lower that metal by about 8 meV per Sr atom). That is for the growth of the host that favours the solute most, with a chemical potential, counted from the element at 0 K, of −0.52 eV for Zr, in equilibrium with solid ZrCo from the Materials Project, solid Co₂ZrIn from the Materials Project and solid Zr₅Co₂In₄ (structure by analogy). The heat would be 2.63 eV on In and 3.97 eV on Co, in the growth that favours each. At saturation the heat on Zr is 3.13 eV, with chemical potentials, counted from the elements at 0 K, of −0.93 eV for Sr and −0.52 eV for Zr, in equilibrium with solid ZrCo from the Materials Project, solid Co₂ZrIn from the Materials Project, solid Zr₅Co₂In₄ (structure by analogy) and solid SrIn₂ from the Materials Project. That heat depends on how stable solid Zr₅Co₂In₄ really is, for which only a predicted structure was used. The higher the heat at saturation, the less dissolves.", "With the Sr on Zr, relaxing moves the nearest atoms: 6 Co by 0.13 Å outwards on average; 4 In by 0.08 Å outwards. The Sr ends 0.07 Å off the site, and as nearest neighbours has 6 Co at 2.82 to 2.88 Å, 4 In at 3.21 Å and 2 Zr at 3.38 Å. By the cell's stress and the host's bulk modulus, each atom of Sr would swell the crystal by 12.2 Å³, or 70% of a mean atom's volume. For the fixed cell's strain, 0.04 eV has been taken off its energy there. For a large misfit, larger cells changed the heats by up to 0.2 eV in our three tests, and may change them by more. The Sr itself has next to no moment. The cell has a net moment of 0.78 μB.", "On In the Sr would change the volume by +11.6 Å³, and has 4 Co at 2.96 Å, 8 Zr at 3.27 Å and 2 In at 3.37 Å. On Co it would change the volume by +19.8 Å³, and has 1 Co at 2.64 Å, 6 Zr at 2.85 to 3.02 Å and 2 In at 3.01 Å.", "No site between the atoms was calculated. Each cell was relaxed again after the Sr had been pushed 0.3 Å off its place, so that no symmetry could hold it. That gained no more than 0.02 eV. A lower form may still have been missed. Zero-point motion and the entropy of vibrations are left out."]}, "run_times": {"this_property": ["Choice of a supercell: 2 s on 16 vCPUs (Intel Xeon).", "r²SCAN single point, 6 runs (spin-polarised): from 21 s (10 atoms, 882 k-points) to 6.1 min (60 atoms, 147 k-points) on 16 vCPUs, summing to 19 min.", "r²SCAN relaxation in a fixed cell, 9 runs (60 atoms, 16 k-points, spin-polarised): from 70 s (4 steps) to 4.1 min (7 steps) on 16 vCPUs (AMD EPYC), summing to 19 min.", "Together these used 10 vCPU-hours.", "Its runs, timed or not, include those on the perfect crystal, but not any shared ones behind its elements' energies and its competing phases."]}}